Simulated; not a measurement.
{"material": "Nb on diamond(001)", "family": "contacts to diamond", "design": {"semiconductor": "diamond", "face": "(001)", "contact": "Nb", "termination": null}, "name": "Nb on diamond(001)", "semiconductor": "diamond", "semiconductor_face": "(001)", "contact": "Nb", "contact_structure": "bcc", "contact_space_group": "Im-3m", "spin": "none, so any magnetic order is left out", "terminating_element": null, "segregated_element": null, "method": "Periodic cells of alternating semiconductor and contact, each with two interfaces and its own orientation of the contact, which takes the strain. The learned potential PET-MAD chose each cell's endings and arrangement. Our DFT code then relaxed all but the semiconductor's middle in r²SCAN (PAW, 480 eV). A barrier joins r²SCAN's Fermi level to the bulk's HSE06 band edges through the electrostatic potential in that middle, with spin–orbit coupling in the valence edge. It and the interface energy are means of the cell's two interfaces. The interface energy is against the bulk semiconductor and the strained contact, whose strain energy is the learned potential's, at the chemical potentials given, which are in the middle of any range that is left free, and against the pure element for any added atoms. That with no reservoir has each cell at the potentials that favour it least, of those that the two crystals allow. A relaxation has settled once its forces are under 0.12 eV/Å and the next step promises under 0.03 eV, or once they are under 0.35 eV/Å and two steps have gained under 0.03 eV.", "check_against_measurements": {"summary": "This method failed its comparison with measurements on such contacts. Against published hole barriers of 38 contacts on bare or terminated diamond, it was 0.62 eV off (root mean square), and 0.31 eV too high on average. The difference between two contacts or terminations was 0.66 eV off, which ties with the 0.67 eV of predicting none. Compounds and interface energies are unchecked. That comparison came before terminated faces were made to keep their order, and a rerun of most of those cases was no better. The calculated gap is 5.30 eV, against a measured 5.47 (as quoted by Baumann and Nemanich, Journal of Applied Physics 83, 2072, 1998). So these values are this method's, and aren't known to be a real contact's.", "properties": {}}, "notes": ["every interface is clean and at 0 K; the search lets the outer 3 to 4 Å of each crystal mix, which for a reactive metal can take up most or all of the contact, as that may be only 11 Å thick", "the search is short and can miss the lowest arrangement, and the barriers have no image lowering or band bending", "the k-mesh is shifted to leave out the zone's centre, so states at a band's very edge aren't sampled; a negative barrier means that the Fermi level lies in the band, and its size is rough", "VASP supplied the band edges' small steps from the k-mesh to the true extrema, and the spin–orbit shift"], "electron_barrier_eV": 3.95, "hole_barrier_eV": 1.35, "hse06_band_gap_eV": 5.3, "interface_energy_J_per_m2": 3.26, "interface_energy_with_no_reservoir_J_per_m2": 3.26, "values_are": "means over the cells", "cells_without_a_result": 0, "barrier_standard_error_eV": 0.07, "barrier_standard_error_is": "from the 0.14 eV by which such a contact's cells usually scatter", "chemical_potentials_against_the_elements_eV": {"C": 0.0, "Nb": 0.0}, "cells": [{"contact_face": "(310)", "contact_strains_percent": [1.7, -3.6], "area_angstrom2": 50.7, "formula": "C144Nb36", "electron_barrier_eV": 4.04, "hole_barrier_eV": 1.25, "interface_energy_J_per_m2": 3.13, "rough_electron_barriers_at_the_semiconductors_upper_and_lower_faces_from_the_field_in_its_middle_eV": [4.2, 3.89], "k_mesh": [4, 4, 1], "largest_force_eV_per_angstrom": 0.316, "relaxation_settled": true, "thickest_mixed_layer_angstrom": 0.2, "contact_atoms": 36, "contact_atoms_over_3.6_angstrom_from_the_semiconductors": 20, "structure_from_the_learned_potential": {"lattice_angstrom": [[5.035, 5.035, 0.0], [-5.035, 5.035, 0.0], [-0.673, -3.757, 29.212]], "species": ["Nb", "Nb", "Nb", "Nb", "Nb", "Nb", "Nb", "Nb", "Nb", "Nb", "C", "C", "Nb", "Nb", "C", "C", "C", "C", "C", "C", "C", "C", "C", "C", "C", "C", "C", "C", "C", "C", "C", "C", "C", "C", "C", "C", "C", "C", "C", "C", "C", "C", "C", "C", "C", "C", "C", "C", "C", "C", "C", "C", "C", "C", "C", "C", "C", "C", "C", "C", "C", "C", "C", "C", "C", "C", "C", "C", "C", "C", "C", "C", "C", "C", "C", "C", "C", "C", "C", "C", "C", "C", "C", "C", "C", "C", "C", "C", "C", "C", "C", "C", "C", "C", "C", "C", "C", "C", "C", "C", "C", "C", "C", "C", "C", "C", "C", "C", "C", "C", "C", "C", "C", "C", "C", "C", "C", "C", "C", "C", "C", "C", "C", "C", "C", "C", "C", "C", "C", "C", "C", "C", "C", "C", "C", "C", "C", "C", "C", "C", "C", "C", "C", "C", "C", "C", "C", "C", "C", "C", "C", "C", "C", "C", "Nb", "C", "Nb", "Nb", "C", "Nb", "Nb", "Nb", "Nb", "Nb", "Nb", "Nb", "Nb", "Nb", "Nb", "Nb", "Nb", "Nb", "Nb", "Nb", "Nb", "Nb", "Nb", "Nb", "Nb", "Nb"], "cartesian_positions_angstrom": [[1.676, 7.705, -12.521], [-1.682, 7.706, -12.531], [0.002, 2.725, -12.515], [-3.406, 5.716, -11.605], [3.403, 5.709, -11.61], [-0.0, 5.703, -11.459], [-0.001, 8.687, -10.348], [-1.68, 3.812, -10.266], [1.682, 3.813, -10.26], [-0.002, 1.657, -9.478], [3.552, 5.055, -9.409], [-3.556, 5.054, -9.41], [1.915, 6.557, -9.406], [-1.912, 6.555, -9.405], [-1.29, 2.965, -7.994], [1.286, 4.63, -7.992], [1.287, 2.959, -7.993], [-1.287, 4.635, -7.995], [-3.757, 4.569, -7.974], [3.762, 4.558, -7.979], [1.214, 7.982, -7.914], [-1.223, 7.979, -7.91], [0.003, 4.956, -7.196], [-0.002, 2.611, -7.165], [-0.003, 9.978, -7.144], [-2.535, 2.605, -7.132], [-2.511, 4.936, -7.118], [2.528, 2.603, -7.12], [2.52, 4.929, -7.12], [-0.005, 7.659, -7.086], [0.006, 1.262, -6.335], [0.003, 6.299, -6.318], [-2.523, 6.287, -6.301], [2.53, 6.294, -6.311], [0.003, 3.79, -6.175], [2.519, 3.78, -6.134], [-2.514, 3.779, -6.139], [0.003, 8.831, -6.121], [-1.249, 6.288, -5.387], [-1.248, 1.264, -5.391], [1.257, 1.268, -5.393], [1.263, 6.294, -5.386], [1.261, 3.774, -5.304], [-1.257, 3.778, -5.306], [3.774, 3.785, -5.282], [-3.774, 3.781, -5.278], [-1.255, 5.043, -4.452], [-1.258, 2.515, -4.449], [1.259, 2.507, -4.445], [1.257, 7.543, -4.444], [-3.777, 5.052, -4.441], [-1.258, 7.546, -4.448], [3.778, 5.054, -4.442], [1.256, 5.05, -4.457], [0.0, 0.0, -3.561], [0.0, 2.518, -3.561], [-2.518, 2.518, -3.561], [-2.518, 5.036, -3.561], [2.518, 2.518, -3.561], [2.518, 5.036, -3.561], [0.0, 5.036, -3.561], [0.0, 7.553, -3.561], [0.0, 1.259, -2.67], [0.0, 3.777, -2.67], [-2.518, 3.777, -2.67], [-2.518, 6.294, -2.67], [2.518, 3.777, -2.67], [2.518, 6.294, -2.67], [0.0, 6.294, -2.67], [0.0, 8.812, -2.67], [-3.777, 3.777, -1.78], [1.259, 1.259, -1.78], [-1.259, 1.259, -1.78], [-1.259, 3.777, -1.78], [-1.259, 6.294, -1.78], [3.777, 3.777, -1.78], [1.259, 3.777, -1.78], [1.259, 6.294, -1.78], [-3.777, 5.036, -0.89], [1.259, 2.518, -0.89], [-1.259, 2.518, -0.89], [-1.259, 5.036, -0.89], [-1.259, 7.553, -0.89], [3.777, 5.036, -0.89], [1.259, 5.036, -0.89], [1.259, 7.553, -0.89], [-2.518, 2.518, 0.0], [-2.518, 5.036, 0.0], [0.0, 0.0, 0.0], [0.0, 2.518, 0.0], [0.0, 5.036, 0.0], [0.0, 7.553, 0.0], [2.518, 2.518, 0.0], [2.518, 5.036, 0.0], [-2.518, 3.777, 0.89], [-2.518, 6.294, 0.89], [0.0, 1.259, 0.89], [0.0, 3.777, 0.89], [0.0, 6.294, 0.89], [0.0, 8.812, 0.89], [2.518, 3.777, 0.89], [2.518, 6.294, 0.89], [-1.259, 1.259, 1.78], [-1.259, 3.777, 1.78], [-3.777, 3.777, 1.78], [1.259, 1.259, 1.78], [1.259, 3.777, 1.78], [1.259, 6.294, 1.78], [-1.259, 6.294, 1.78], [3.777, 3.777, 1.78], [-1.259, 2.518, 2.67], [-1.259, 5.036, 2.67], [-3.777, 5.036, 2.67], [1.259, 2.518, 2.67], [1.259, 5.036, 2.67], [1.259, 7.553, 2.67], [-1.259, 7.553, 2.67], [3.777, 5.036, 2.67], [0.0, 0.0, 3.561], [0.0, 2.518, 3.561], [-2.518, 2.518, 3.561], [-2.518, 5.036, 3.561], [2.518, 2.518, 3.561], [2.518, 5.036, 3.561], [0.0, 5.036, 3.561], [0.0, 7.553, 3.561], [-2.528, 3.762, 4.42], [0.003, 3.776, 4.45], [-2.518, 6.314, 4.434], [-0.003, 8.814, 4.444], [2.512, 6.298, 4.46], [2.514, 3.766, 4.452], [0.008, 6.298, 4.452], [-0.0, 1.26, 4.459], [-1.275, 3.764, 5.305], [-1.256, 6.314, 5.326], [1.273, 8.796, 5.34], [3.779, 3.782, 5.349], [1.255, 1.26, 5.35], [3.76, 6.286, 5.37], [1.254, 3.786, 5.394], [1.281, 6.295, 5.4], [-1.299, 5.028, 6.115], [-3.703, 5.021, 6.149], [-1.269, 2.545, 6.192], [3.696, 5.013, 6.202], [-1.255, 7.579, 6.258], [1.31, 5.04, 6.26], [1.23, 7.555, 6.271], [1.239, 2.52, 6.295], [-2.451, 5.011, 7.095], [-0.141, 2.517, 7.146], [0.048, 7.548, 7.151], [-2.517, 7.545, 7.187], [-0.252, 5.06, 7.975], [-2.452, 6.264, 8.02], [2.714, 4.948, 8.087], [-4.437, 4.776, 8.113], [-0.583, 1.501, 8.232], [-2.276, 2.827, 8.239], [-0.834, 7.698, 9.114], [1.029, 2.728, 9.147], [-2.406, 5.72, 10.248], [1.058, 5.87, 10.312], [-0.766, 0.852, 10.379], [1.005, 8.795, 11.132], [-0.697, 3.819, 11.211], [2.634, 3.822, 11.353], [-0.668, 6.873, 12.336], [2.66, 6.872, 12.436], [0.956, 1.84, 12.353], [0.976, 4.866, 13.455], [4.354, 4.861, 13.445], [-2.354, 4.863, 13.387], [2.662, 2.896, 14.512], [1.01, 7.948, 14.498], [-0.683, 2.899, 14.518], [-0.678, 5.922, 15.595], [2.676, 5.938, 15.625], [-4.031, 5.938, 15.601]]}, "structure_relaxed_in_r2scan": {"lattice_angstrom": [[5.035, 5.035, 0.0], [-5.035, 5.035, 0.0], [-0.647, -3.762, 29.059]], "species": ["Nb", "Nb", "Nb", "Nb", "Nb", "Nb", "Nb", "Nb", "Nb", "Nb", "C", "C", "Nb", "Nb", "C", "C", "C", "C", "C", "C", "C", "C", "C", "C", "C", "C", "C", "C", "C", "C", "C", "C", "C", "C", "C", "C", "C", "C", "C", "C", "C", "C", "C", "C", "C", "C", "C", "C", "C", "C", "C", "C", "C", "C", "C", "C", "C", "C", "C", "C", "C", "C", "C", "C", "C", "C", "C", "C", "C", "C", "C", "C", "C", "C", "C", "C", "C", "C", "C", "C", "C", "C", "C", "C", "C", "C", "C", "C", "C", "C", "C", "C", "C", "C", "C", "C", "C", "C", "C", "C", "C", "C", "C", "C", "C", "C", "C", "C", "C", "C", "C", "C", "C", "C", "C", "C", "C", "C", "C", "C", "C", "C", "C", "C", "C", "C", "C", "C", "C", "C", "C", "C", "C", "C", "C", "C", "C", "C", "C", "C", "C", "C", "C", "C", "C", "C", "C", "C", "C", "C", "C", "C", "C", "C", "Nb", "C", "Nb", "Nb", "C", "Nb", "Nb", "Nb", "Nb", "Nb", "Nb", "Nb", "Nb", "Nb", "Nb", "Nb", "Nb", "Nb", "Nb", "Nb", "Nb", "Nb", "Nb", "Nb", "Nb", "Nb"], "cartesian_positions_angstrom": [[1.648, 7.693, -12.517], [-1.691, 7.691, -12.532], [-0.011, 2.699, -12.515], [-3.402, 5.744, -11.589], [3.377, 5.73, -11.593], [-0.01, 5.69, -11.511], [-0.002, 8.711, -10.384], [-1.682, 3.794, -10.244], [1.668, 3.796, -10.246], [0.002, 1.616, -9.459], [3.54, 5.051, -9.412], [-3.536, 5.047, -9.41], [1.879, 6.542, -9.465], [-1.871, 6.532, -9.467], [-1.292, 2.977, -8.008], [1.272, 4.618, -7.992], [1.291, 2.974, -8.004], [-1.277, 4.62, -7.992], [-3.758, 4.567, -7.971], [3.754, 4.568, -7.969], [1.231, 7.966, -7.927], [-1.224, 7.968, -7.934], [-0.002, 4.948, -7.177], [-0.003, 2.626, -7.167], [-0.0, 9.989, -7.154], [-2.518, 2.594, -7.128], [-2.514, 4.928, -7.12], [2.526, 2.598, -7.134], [2.508, 4.924, -7.118], [0.002, 7.644, -7.103], [-0.0, 1.269, -6.334], [-0.006, 6.293, -6.322], [-2.523, 6.286, -6.315], [2.521, 6.28, -6.312], [0.004, 3.789, -6.162], [2.515, 3.766, -6.134], [-2.517, 3.771, -6.139], [0.002, 8.818, -6.138], [-1.261, 6.286, -5.391], [-1.258, 1.266, -5.393], [1.258, 1.263, -5.397], [1.254, 6.288, -5.396], [1.256, 3.778, -5.291], [-1.256, 3.776, -5.303], [3.778, 3.778, -5.289], [-3.774, 3.782, -5.288], [-1.258, 5.042, -4.45], [-1.254, 2.515, -4.45], [1.256, 2.507, -4.449], [1.254, 7.542, -4.452], [-3.777, 5.049, -4.448], [-1.256, 7.54, -4.45], [3.776, 5.046, -4.45], [1.258, 5.05, -4.447], [0.0, 0.0, -3.561], [0.0, 2.518, -3.561], [-2.518, 2.518, -3.561], [-2.518, 5.036, -3.561], [2.518, 2.518, -3.561], [2.518, 5.036, -3.561], [0.0, 5.036, -3.561], [0.0, 7.553, -3.561], [0.0, 1.259, -2.67], [0.0, 3.777, -2.67], [-2.518, 3.777, -2.67], [-2.518, 6.294, -2.67], [2.518, 3.777, -2.67], [2.518, 6.294, -2.67], [0.0, 6.294, -2.67], [0.0, 8.812, -2.67], [-3.777, 3.777, -1.78], [1.259, 1.259, -1.78], [-1.259, 1.259, -1.78], [-1.259, 3.777, -1.78], [-1.259, 6.294, -1.78], [3.777, 3.777, -1.78], [1.259, 3.777, -1.78], [1.259, 6.294, -1.78], [-3.777, 5.036, -0.89], [1.259, 2.518, -0.89], [-1.259, 2.518, -0.89], [-1.259, 5.036, -0.89], [-1.259, 7.553, -0.89], [3.777, 5.036, -0.89], [1.259, 5.036, -0.89], [1.259, 7.553, -0.89], [-2.518, 2.518, 0.0], [-2.518, 5.036, 0.0], [0.0, 0.0, 0.0], [0.0, 2.518, 0.0], [0.0, 5.036, 0.0], [0.0, 7.553, 0.0], [2.518, 2.518, 0.0], [2.518, 5.036, 0.0], [-2.518, 3.777, 0.89], [-2.518, 6.294, 0.89], [0.0, 1.259, 0.89], [0.0, 3.777, 0.89], [0.0, 6.294, 0.89], [0.0, 8.812, 0.89], [2.518, 3.777, 0.89], [2.518, 6.294, 0.89], [-1.259, 1.259, 1.78], [-1.259, 3.777, 1.78], [-3.777, 3.777, 1.78], [1.259, 1.259, 1.78], [1.259, 3.777, 1.78], [1.259, 6.294, 1.78], [-1.259, 6.294, 1.78], [3.777, 3.777, 1.78], [-1.259, 2.518, 2.67], [-1.259, 5.036, 2.67], [-3.777, 5.036, 2.67], [1.259, 2.518, 2.67], [1.259, 5.036, 2.67], [1.259, 7.553, 2.67], [-1.259, 7.553, 2.67], [3.777, 5.036, 2.67], [0.0, 0.0, 3.561], [0.0, 2.518, 3.561], [-2.518, 2.518, 3.561], [-2.518, 5.036, 3.561], [2.518, 2.518, 3.561], [2.518, 5.036, 3.561], [0.0, 5.036, 3.561], [0.0, 7.553, 3.561], [-2.517, 3.761, 4.422], [0.007, 3.778, 4.447], [-2.52, 6.312, 4.432], [-0.0, 8.812, 4.454], [2.509, 6.3, 4.449], [2.509, 3.767, 4.451], [0.002, 6.299, 4.456], [-0.002, 1.257, 4.459], [-1.267, 3.78, 5.315], [-1.27, 6.312, 5.329], [1.283, 8.796, 5.342], [3.771, 3.787, 5.357], [1.263, 1.254, 5.354], [3.757, 6.293, 5.367], [1.254, 3.781, 5.39], [1.284, 6.285, 5.386], [-1.307, 5.039, 6.127], [-3.694, 5.018, 6.147], [-1.257, 2.547, 6.195], [3.663, 5.031, 6.192], [-1.264, 7.572, 6.248], [1.303, 5.038, 6.242], [1.228, 7.551, 6.26], [1.25, 2.512, 6.285], [-2.439, 5.005, 7.161], [-0.138, 2.529, 7.16], [0.016, 7.508, 7.126], [-2.518, 7.552, 7.183], [-0.206, 5.143, 7.964], [-2.453, 6.273, 8.025], [2.718, 4.904, 8.11], [-4.474, 4.725, 8.083], [-0.593, 1.469, 8.208], [-2.239, 2.827, 8.252], [-0.839, 7.714, 9.142], [1.016, 2.744, 9.118], [-2.366, 5.699, 10.232], [1.073, 5.835, 10.297], [-0.755, 0.787, 10.332], [1.023, 8.764, 11.146], [-0.673, 3.78, 11.251], [2.654, 3.782, 11.312], [-0.664, 6.824, 12.304], [2.7, 6.842, 12.338], [0.975, 1.789, 12.294], [1.001, 4.855, 13.358], [4.365, 4.825, 13.363], [-2.346, 4.839, 13.322], [2.682, 2.844, 14.403], [1.012, 7.908, 14.376], [-0.673, 2.834, 14.421], [-0.65, 5.898, 15.476], [2.672, 5.874, 15.497], [-4.022, 5.889, 15.469]]}}, {"contact_face": "(110)", "contact_strains_percent": [-1.0, -6.6], "area_angstrom2": 57.1, "formula": "C198Nb48", "electron_barrier_eV": 3.82, "hole_barrier_eV": 1.48, "interface_energy_J_per_m2": 3.27, "k_mesh": [4, 4, 1], "largest_force_eV_per_angstrom": 0.201, "relaxation_settled": true, "thickest_mixed_layer_angstrom": 0.0, "contact_atoms": 48, "contact_atoms_over_3.6_angstrom_from_the_semiconductors": 32, "structure_from_the_learned_potential": {"lattice_angstrom": [[-7.553, 0.0, 0.0], [-2.518, -7.553, 0.0], [0.013, -1.887, 34.589]], "species": ["Nb", "Nb", "Nb", "Nb", "Nb", "Nb", "Nb", "Nb", "Nb", "Nb", "Nb", "Nb", "Nb", "Nb", "Nb", "Nb", "C", "C", "C", "C", "C", "C", "C", "C", "C", "C", "C", "C", "C", "C", "C", "C", "C", "C", "C", "C", "C", "C", "C", "C", "C", "C", "C", "C", "C", "C", "C", "C", "C", "C", "C", "C", "C", "C", "C", "C", "C", "C", "C", "C", "C", "C", "C", "C", "C", "C", "C", "C", "C", "C", "C", "C", "C", "C", "C", "C", "C", "C", "C", "C", "C", "C", "C", "C", "C", "C", "C", "C", "C", "C", "C", "C", "C", "C", "C", "C", "C", "C", "C", "C", "C", "C", "C", "C", "C", "C", "C", "C", "C", "C", "C", "C", "C", "C", "C", "C", "C", "C", "C", "C", "C", "C", "C", "C", "C", "C", "C", "C", "C", "C", "C", "C", "C", "C", "C", "C", "C", "C", "C", "C", "C", "C", "C", "C", "C", "C", "C", "C", "C", "C", "C", "C", "C", "C", "C", "C", "C", "C", "C", "C", "C", "C", "C", "C", "C", "C", "C", "C", "C", "C", "C", "C", "C", "C", "C", "C", "C", "C", "C", "C", "C", "C", "C", "C", "C", "C", "C", "C", "C", "C", "C", "C", "C", "C", "C", "C", "C", "C", "C", "C", "C", "C", "C", "C", "C", "C", "C", "C", "C", "C", "C", "C", "C", "C", "Nb", "Nb", "Nb", "Nb", "Nb", "Nb", "Nb", "Nb", "Nb", "Nb", "Nb", "Nb", "Nb", "Nb", "Nb", "Nb", "Nb", "Nb", "Nb", "Nb", "Nb", "Nb", "Nb", "Nb", "Nb", "Nb", "Nb", "Nb", "Nb", "Nb", "Nb", "Nb"], "cartesian_positions_angstrom": [[-5.04, -0.164, -14.044], [-7.547, -4.889, -14.044], [-7.544, -2.063, -13.995], [-5.045, -2.989, -13.998], [-2.54, -3.964, -13.979], [-2.494, -1.087, -13.978], [-5.008, -5.8, -13.955], [-2.544, -6.802, -13.952], [-6.27, -6.736, -11.616], [-8.824, -5.864, -11.617], [-1.239, -3.039, -11.585], [-3.784, -2.007, -11.584], [-6.269, -1.074, -11.537], [-6.31, -3.972, -11.535], [-1.252, -0.215, -11.299], [-3.772, -4.824, -11.296], [-5.006, -6.29, -9.883], [-2.54, -6.309, -9.885], [-7.551, -6.3, -9.87], [-7.572, -1.713, -9.699], [-5.011, -3.325, -9.698], [-2.523, -3.336, -9.683], [-2.512, -1.7, -9.68], [-5.025, -1.726, -9.682], [-7.561, -3.312, -9.679], [-6.285, -6.293, -9.012], [-8.814, -6.297, -9.014], [-3.77, -6.3, -9.0], [-6.295, -3.676, -8.888], [-6.291, -1.357, -8.887], [-1.259, -3.68, -8.869], [-1.259, -1.344, -8.866], [-3.771, -3.692, -8.865], [-3.778, -1.351, -8.869], [-8.817, -5.013, -8.07], [-6.289, -0.026, -8.074], [-6.289, -5.007, -8.073], [-3.772, -0.023, -8.068], [-1.253, -0.023, -8.041], [-3.78, -5.018, -8.052], [-6.289, -2.518, -7.892], [-1.261, -2.517, -7.878], [-3.773, -2.514, -7.883], [-5.034, -0.008, -7.166], [-7.553, -5.032, -7.169], [-5.033, -5.028, -7.152], [-7.542, -0.004, -7.154], [-2.516, -0.01, -7.158], [-2.525, -5.022, -7.16], [-5.032, -2.518, -7.046], [-7.548, -2.519, -7.045], [-2.52, -2.515, -7.039], [-5.034, -6.299, -6.262], [-7.557, -6.298, -6.268], [-2.517, -6.286, -6.266], [-7.557, -3.795, -6.21], [-5.034, -1.246, -6.208], [-5.043, -3.787, -6.203], [-2.523, -3.789, -6.203], [-7.546, -1.246, -6.209], [-2.512, -1.243, -6.2], [-8.817, -6.296, -5.362], [-3.774, -6.295, -5.36], [-6.295, -6.296, -5.364], [-6.302, -3.796, -5.32], [-3.782, -3.79, -5.325], [-3.774, -1.242, -5.327], [-8.815, -3.797, -5.328], [-6.291, -1.242, -5.325], [-1.251, -1.249, -5.323], [-3.775, -5.041, -4.451], [-3.778, -2.514, -4.448], [-6.295, -2.517, -4.449], [-8.812, -7.545, -4.45], [-8.812, -5.045, -4.45], [-6.296, -5.048, -4.45], [-1.258, -2.525, -4.446], [-6.295, -7.547, -4.452], [-3.776, -7.549, -4.451], [-2.518, -5.036, -3.561], [-2.518, -2.518, -3.561], [-7.553, -5.036, -3.561], [-7.553, -2.518, -3.561], [-7.553, 0.0, -3.561], [-5.036, -5.036, -3.561], [-5.036, -2.518, -3.561], [-5.036, 0.0, -3.561], [-2.518, 0.0, -3.561], [-2.518, -3.777, -2.67], [-2.518, -1.259, -2.67], [-7.553, -3.777, -2.67], [-7.553, -1.259, -2.67], [-2.518, -6.294, -2.67], [-5.036, -3.777, -2.67], [-5.036, -1.259, -2.67], [-7.553, -6.294, -2.67], [-5.036, -6.294, -2.67], [-8.812, -6.294, -1.78], [-1.259, -3.777, -1.78], [-6.294, -6.294, -1.78], [-6.294, -3.777, -1.78], [-6.294, -1.259, -1.78], [-3.777, -6.294, -1.78], [-3.777, -3.777, -1.78], [-3.777, -1.259, -1.78], [-1.259, -1.259, -1.78], [-8.812, -5.036, -0.89], [-1.259, -2.518, -0.89], [-6.294, -5.036, -0.89], [-6.294, -2.518, -0.89], [-6.294, 0.0, -0.89], [-3.777, -5.036, -0.89], [-3.777, -2.518, -0.89], [-3.777, 0.0, -0.89], [-1.259, 0.0, -0.89], [-7.553, -7.553, 0.0], [-7.553, -5.036, 0.0], [-5.036, -7.553, 0.0], [-5.036, -5.036, 0.0], [-5.036, -2.518, 0.0], [-2.518, -7.553, 0.0], [-2.518, -5.036, 0.0], [-2.518, -2.518, 0.0], [-7.553, -2.518, 0.0], [-7.553, -6.294, 0.89], [-7.553, -3.777, 0.89], [-5.036, -6.294, 0.89], [-5.036, -3.777, 0.89], [-5.036, -1.259, 0.89], [-2.518, -6.294, 0.89], [-2.518, -3.777, 0.89], [-2.518, -1.259, 0.89], [-7.553, -1.259, 0.89], [-3.777, -1.259, 1.78], [-6.294, -6.294, 1.78], [-1.259, -1.259, 1.78], [-3.777, -6.294, 1.78], [-3.777, -3.777, 1.78], [-6.294, -1.259, 1.78], [-8.812, -6.294, 1.78], [-8.812, -3.777, 1.78], [-6.294, -3.777, 1.78], [-6.294, -7.553, 2.67], [-6.294, -5.036, 2.67], [-3.777, -7.553, 2.67], [-3.777, -5.036, 2.67], [-3.777, -2.518, 2.67], [-8.812, -7.553, 2.67], [-8.812, -5.036, 2.67], [-1.259, -2.518, 2.67], [-6.294, -2.518, 2.67], [-2.518, -2.518, 3.561], [-2.518, 0.0, 3.561], [-7.553, -2.518, 3.561], [-2.518, -7.553, 3.561], [-2.518, -5.036, 3.561], [-5.036, -2.518, 3.561], [-7.553, -7.553, 3.561], [-7.553, -5.036, 3.561], [-5.036, -5.036, 3.561], [-7.556, -3.788, 4.436], [-2.52, -1.246, 4.437], [-7.544, -1.248, 4.439], [-2.516, -3.79, 4.44], [-5.036, -1.247, 4.438], [-5.037, -3.788, 4.439], [-2.515, -6.294, 4.467], [-7.558, -6.294, 4.47], [-5.033, -6.297, 4.471], [-6.3, -3.787, 5.319], [-3.776, -3.787, 5.313], [-1.254, -1.251, 5.315], [-3.778, -1.239, 5.316], [-6.291, -1.24, 5.328], [-8.81, -3.796, 5.321], [-6.299, -6.29, 5.368], [-3.769, -6.298, 5.369], [-8.814, -6.297, 5.38], [-3.778, -2.514, 6.145], [-6.3, -2.516, 6.155], [-1.258, -2.523, 6.152], [-3.777, -5.03, 6.251], [-3.77, 0.0, 6.262], [-6.288, -5.026, 6.268], [-1.261, -0.011, 6.264], [-8.816, -5.031, 6.278], [-6.289, -0.005, 6.283], [-5.036, -2.51, 6.982], [-2.521, -2.518, 6.989], [-7.556, -2.507, 7.002], [-5.024, -5.008, 7.156], [-2.519, -0.021, 7.162], [-2.532, -5.008, 7.173], [-5.021, -0.014, 7.179], [-7.555, -0.026, 7.184], [-7.549, -5.008, 7.182], [-5.033, -3.684, 7.967], [-5.04, -1.348, 7.968], [-2.519, -3.684, 7.976], [-2.52, -1.343, 7.974], [-7.563, -3.674, 7.987], [-7.556, -1.352, 7.997], [-5.037, -6.288, 8.101], [-7.552, -6.289, 8.118], [-2.527, -6.292, 8.114], [-1.272, -3.312, 8.784], [-6.285, -1.722, 8.781], [-3.784, -3.325, 8.782], [-3.776, -1.689, 8.783], [-6.278, -3.321, 8.796], [-1.283, -1.712, 8.805], [-8.817, -6.29, 8.972], [-3.805, -6.304, 8.983], [-6.273, -6.28, 8.983], [-2.512, -0.208, 10.4], [-5.028, -4.821, 10.398], [-7.566, -3.971, 10.638], [-7.524, -1.07, 10.641], [-5.04, -2.002, 10.687], [-2.493, -3.036, 10.691], [-2.528, -5.862, 10.722], [-7.53, -6.732, 10.724], [-6.262, -5.799, 13.054], [-3.798, -6.799, 13.057], [-3.749, -1.084, 13.082], [-3.794, -3.96, 13.085], [-6.302, -2.987, 13.097], [-1.246, -2.061, 13.103], [-8.801, -4.886, 13.15], [-6.296, -0.16, 13.15], [-5.027, -2.056, 15.589], [-7.544, -3.942, 15.6], [-7.546, -6.774, 15.597], [-2.513, -2.997, 15.601], [-2.512, -5.832, 15.606], [-7.551, -1.112, 15.605], [-5.028, -4.891, 15.565], [-2.511, -0.164, 15.572], [-6.287, -3.001, 18.096], [-8.804, -4.886, 18.104], [-6.285, -0.167, 18.098], [-3.766, -3.945, 18.094], [-3.767, -6.778, 18.121], [-1.251, -2.051, 18.13], [-6.281, -5.832, 18.09], [-3.767, -1.111, 18.088]]}, "structure_relaxed_in_r2scan": {"lattice_angstrom": [[-7.553, 0.0, 0.0], [-2.518, -7.553, 0.0], [0.093, -1.903, 34.367]], "species": ["Nb", "Nb", "Nb", "Nb", "Nb", "Nb", "Nb", "Nb", "Nb", "Nb", "Nb", "Nb", "Nb", "Nb", "Nb", "Nb", "C", "C", "C", "C", "C", "C", "C", "C", "C", "C", "C", "C", "C", "C", "C", "C", "C", "C", "C", "C", "C", "C", "C", "C", "C", "C", "C", "C", "C", "C", "C", "C", "C", "C", "C", "C", "C", "C", "C", "C", "C", "C", "C", "C", "C", "C", "C", "C", "C", "C", "C", "C", "C", "C", "C", "C", "C", "C", "C", "C", "C", "C", "C", "C", "C", "C", "C", "C", "C", "C", "C", "C", "C", "C", "C", "C", "C", "C", "C", "C", "C", "C", "C", "C", "C", "C", "C", "C", "C", "C", "C", "C", "C", "C", "C", "C", "C", "C", "C", "C", "C", "C", "C", "C", "C", "C", "C", "C", "C", "C", "C", "C", "C", "C", "C", "C", "C", "C", "C", "C", "C", "C", "C", "C", "C", "C", "C", "C", "C", "C", "C", "C", "C", "C", "C", "C", "C", "C", "C", "C", "C", "C", "C", "C", "C", "C", "C", "C", "C", "C", "C", "C", "C", "C", "C", "C", "C", "C", "C", "C", "C", "C", "C", "C", "C", "C", "C", "C", "C", "C", "C", "C", "C", "C", "C", "C", "C", "C", "C", "C", "C", "C", "C", "C", "C", "C", "C", "C", "C", "C", "C", "C", "C", "C", "C", "C", "C", "C", "Nb", "Nb", "Nb", "Nb", "Nb", "Nb", "Nb", "Nb", "Nb", "Nb", "Nb", "Nb", "Nb", "Nb", "Nb", "Nb", "Nb", "Nb", "Nb", "Nb", "Nb", "Nb", "Nb", "Nb", "Nb", "Nb", "Nb", "Nb", "Nb", "Nb", "Nb", "Nb"], "cartesian_positions_angstrom": [[-5.047, -0.148, -14.028], [-7.589, -4.876, -14.034], [-7.559, -2.065, -13.981], [-5.067, -2.965, -13.987], [-2.575, -3.937, -13.943], [-2.503, -1.082, -13.948], [-5.026, -5.796, -13.953], [-2.558, -6.79, -13.938], [-6.29, -6.691, -11.618], [-8.829, -5.882, -11.615], [-1.264, -3.072, -11.598], [-3.79, -1.949, -11.596], [-6.262, -1.085, -11.596], [-6.343, -3.942, -11.594], [-1.255, -0.229, -11.191], [-3.799, -4.8, -11.198], [-4.995, -6.276, -9.868], [-2.567, -6.314, -9.87], [-7.557, -6.296, -9.864], [-7.577, -1.697, -9.712], [-5.021, -3.341, -9.711], [-2.528, -3.356, -9.701], [-2.515, -1.682, -9.7], [-5.027, -1.72, -9.697], [-7.571, -3.317, -9.698], [-6.292, -6.297, -9.019], [-8.823, -6.294, -9.019], [-3.781, -6.293, -8.959], [-6.302, -3.675, -8.89], [-6.296, -1.362, -8.891], [-1.267, -3.682, -8.879], [-1.267, -1.346, -8.858], [-3.777, -3.691, -8.86], [-3.776, -1.355, -8.878], [-8.819, -5.013, -8.081], [-6.297, -0.028, -8.086], [-6.3, -5.009, -8.087], [-3.778, -0.024, -8.08], [-1.264, -0.023, -8.038], [-3.778, -5.011, -8.037], [-6.3, -2.519, -7.896], [-1.266, -2.524, -7.887], [-3.781, -2.514, -7.888], [-5.037, -0.002, -7.171], [-7.56, -5.03, -7.173], [-5.045, -5.025, -7.157], [-7.553, -0.011, -7.157], [-2.526, -0.007, -7.152], [-2.517, -5.028, -7.152], [-5.041, -2.518, -7.045], [-7.559, -2.52, -7.045], [-2.523, -2.517, -7.042], [-5.039, -6.292, -6.262], [-7.554, -6.292, -6.271], [-2.517, -6.295, -6.263], [-7.554, -3.794, -6.215], [-5.038, -1.242, -6.217], [-5.042, -3.788, -6.209], [-2.519, -3.79, -6.208], [-7.548, -1.248, -6.21], [-2.518, -1.245, -6.208], [-8.812, -6.296, -5.362], [-3.778, -6.295, -5.357], [-6.296, -6.293, -5.359], [-6.298, -3.787, -5.33], [-3.781, -3.789, -5.329], [-3.779, -1.245, -5.333], [-8.814, -3.791, -5.331], [-6.293, -1.245, -5.33], [-1.255, -1.245, -5.329], [-3.776, -5.038, -4.45], [-3.778, -2.516, -4.448], [-6.294, -2.516, -4.446], [-8.81, -7.549, -4.451], [-8.811, -5.041, -4.452], [-6.296, -5.037, -4.451], [-1.258, -2.518, -4.449], [-6.295, -7.55, -4.452], [-3.776, -7.55, -4.45], [-2.518, -5.036, -3.561], [-2.518, -2.518, -3.561], [-7.553, -5.036, -3.561], [-7.553, -2.518, -3.561], [-7.553, 0.0, -3.561], [-5.036, -5.036, -3.561], [-5.036, -2.518, -3.561], [-5.036, 0.0, -3.561], [-2.518, 0.0, -3.561], [-2.518, -3.777, -2.67], [-2.518, -1.259, -2.67], [-7.553, -3.777, -2.67], [-7.553, -1.259, -2.67], [-2.518, -6.294, -2.67], [-5.036, -3.777, -2.67], [-5.036, -1.259, -2.67], [-7.553, -6.294, -2.67], [-5.036, -6.294, -2.67], [-8.812, -6.294, -1.78], [-1.259, -3.777, -1.78], [-6.294, -6.294, -1.78], [-6.294, -3.777, -1.78], [-6.294, -1.259, -1.78], [-3.777, -6.294, -1.78], [-3.777, -3.777, -1.78], [-3.777, -1.259, -1.78], [-1.259, -1.259, -1.78], [-8.812, -5.036, -0.89], [-1.259, -2.518, -0.89], [-6.294, -5.036, -0.89], [-6.294, -2.518, -0.89], [-6.294, 0.0, -0.89], [-3.777, -5.036, -0.89], [-3.777, -2.518, -0.89], [-3.777, 0.0, -0.89], [-1.259, 0.0, -0.89], [-7.553, -7.553, 0.0], [-7.553, -5.036, 0.0], [-5.036, -7.553, 0.0], [-5.036, -5.036, 0.0], [-5.036, -2.518, 0.0], [-2.518, -7.553, 0.0], [-2.518, -5.036, 0.0], [-2.518, -2.518, 0.0], [-7.553, -2.518, 0.0], [-7.553, -6.294, 0.89], [-7.553, -3.777, 0.89], [-5.036, -6.294, 0.89], [-5.036, -3.777, 0.89], [-5.036, -1.259, 0.89], [-2.518, -6.294, 0.89], [-2.518, -3.777, 0.89], [-2.518, -1.259, 0.89], [-7.553, -1.259, 0.89], [-3.777, -1.259, 1.78], [-6.294, -6.294, 1.78], [-1.259, -1.259, 1.78], [-3.777, -6.294, 1.78], [-3.777, -3.777, 1.78], [-6.294, -1.259, 1.78], [-8.812, -6.294, 1.78], [-8.812, -3.777, 1.78], [-6.294, -3.777, 1.78], [-6.294, -7.553, 2.67], [-6.294, -5.036, 2.67], [-3.777, -7.553, 2.67], [-3.777, -5.036, 2.67], [-3.777, -2.518, 2.67], [-8.812, -7.553, 2.67], [-8.812, -5.036, 2.67], [-1.259, -2.518, 2.67], [-6.294, -2.518, 2.67], [-2.518, -2.518, 3.561], [-2.518, 0.0, 3.561], [-7.553, -2.518, 3.561], [-2.518, -7.553, 3.561], [-2.518, -5.036, 3.561], [-5.036, -2.518, 3.561], [-7.553, -7.553, 3.561], [-7.553, -5.036, 3.561], [-5.036, -5.036, 3.561], [-7.554, -3.79, 4.441], [-2.517, -1.247, 4.438], [-7.556, -1.246, 4.441], [-2.518, -3.789, 4.442], [-5.037, -1.246, 4.442], [-5.035, -3.789, 4.44], [-2.518, -6.295, 4.475], [-7.553, -6.294, 4.476], [-5.034, -6.294, 4.473], [-6.298, -3.788, 5.32], [-3.776, -3.791, 5.32], [-1.258, -1.246, 5.32], [-3.778, -1.248, 5.318], [-6.298, -1.242, 5.324], [-8.812, -3.792, 5.324], [-6.296, -6.294, 5.379], [-3.773, -6.294, 5.381], [-8.813, -6.293, 5.389], [-3.775, -2.519, 6.152], [-6.295, -2.517, 6.154], [-1.258, -2.518, 6.154], [-3.774, -5.024, 6.268], [-3.778, -0.012, 6.265], [-6.296, -5.023, 6.268], [-1.259, -0.013, 6.269], [-8.811, -5.025, 6.286], [-6.296, -0.008, 6.284], [-5.034, -2.514, 6.994], [-2.518, -2.519, 6.997], [-7.554, -2.518, 7.005], [-5.035, -5.011, 7.152], [-2.52, -0.022, 7.154], [-2.52, -5.012, 7.192], [-5.032, -0.024, 7.19], [-7.557, -0.025, 7.196], [-7.55, -5.009, 7.198], [-5.031, -3.687, 7.969], [-5.034, -1.356, 7.986], [-2.522, -3.678, 7.987], [-2.523, -1.346, 7.97], [-7.558, -3.674, 8.0], [-7.55, -1.36, 7.998], [-5.037, -6.291, 8.071], [-7.548, -6.298, 8.129], [-2.525, -6.292, 8.13], [-1.272, -3.314, 8.808], [-6.283, -1.719, 8.807], [-3.783, -3.352, 8.81], [-3.774, -1.678, 8.81], [-6.276, -3.34, 8.822], [-1.277, -1.692, 8.82], [-8.813, -6.293, 8.975], [-3.822, -6.312, 8.978], [-6.252, -6.275, 8.98], [-2.501, -0.235, 10.306], [-5.044, -4.806, 10.301], [-7.59, -3.951, 10.706], [-7.51, -1.094, 10.704], [-5.036, -1.963, 10.709], [-2.509, -3.086, 10.706], [-2.527, -5.898, 10.729], [-7.541, -6.706, 10.726], [-6.261, -5.798, 13.048], [-3.794, -6.794, 13.061], [-3.727, -1.098, 13.051], [-3.798, -3.953, 13.056], [-6.296, -2.97, 13.091], [-1.235, -2.072, 13.097], [-8.808, -4.888, 13.138], [-6.266, -0.16, 13.144], [-5.013, -2.067, 15.502], [-7.519, -3.929, 15.526], [-7.537, -6.774, 15.516], [-2.471, -2.996, 15.529], [-2.489, -5.818, 15.542], [-7.532, -1.089, 15.547], [-4.995, -4.912, 15.465], [-2.502, -0.164, 15.482], [-6.247, -3.01, 17.95], [-8.753, -4.872, 17.974], [-6.229, -0.166, 17.96], [-3.742, -3.943, 17.945], [-3.711, -6.775, 17.992], [-1.217, -2.028, 18.009], [-6.234, -5.851, 17.928], [-3.724, -1.12, 17.933]]}}, {"contact_face": "(110)", "contact_strains_percent": [5.6, -6.6], "area_angstrom2": 38.0, "formula": "C120Nb30", "electron_barrier_eV": 4.02, "hole_barrier_eV": 1.28, "interface_energy_J_per_m2": 3.3, "k_mesh": [6, 4, 1], "largest_force_eV_per_angstrom": 0.314, "relaxation_settled": true, "thickest_mixed_layer_angstrom": 0.0, "contact_atoms": 30, "contact_atoms_over_3.6_angstrom_from_the_semiconductors": 20, "structure_from_the_learned_potential": {"lattice_angstrom": [[2.518, 5.035, 0.0], [-5.035, 5.035, 0.0], [-2.462, 0.512, 32.335]], "species": ["Nb", "Nb", "Nb", "Nb", "Nb", "Nb", "Nb", "Nb", "Nb", "Nb", "C", "C", "C", "C", "C", "C", "C", "C", "C", "C", "C", "C", "C", "C", "C", "C", "C", "C", "C", "C", "C", "C", "C", "C", "C", "C", "C", "C", "C", "C", "C", "C", "C", "C", "C", "C", "C", "C", "C", "C", "C", "C", "C", "C", "C", "C", "C", "C", "C", "C", "C", "C", "C", "C", "C", "C", "C", "C", "C", "C", "C", "C", "C", "C", "C", "C", "C", "C", "C", "C", "C", "C", "C", "C", "C", "C", "C", "C", "C", "C", "C", "C", "C", "C", "C", "C", "C", "C", "C", "C", "C", "C", "C", "C", "C", "C", "C", "C", "C", "C", "C", "C", "C", "C", "C", "C", "C", "C", "C", "C", "C", "C", "C", "C", "C", "C", "C", "C", "C", "C", "Nb", "Nb", "Nb", "Nb", "Nb", "Nb", "Nb", "Nb", "Nb", "Nb", "Nb", "Nb", "Nb", "Nb", "Nb", "Nb", "Nb", "Nb", "Nb", "Nb"], "cartesian_positions_angstrom": [[-3.764, 4.8, -13.132], [1.235, 2.75, -13.13], [-1.251, 6.797, -12.992], [1.236, 5.784, -12.988], [-1.266, 3.772, -12.935], [-2.514, 8.81, -10.875], [-2.544, 5.773, -10.65], [0.035, 1.778, -10.652], [-2.567, 2.733, -10.451], [0.056, 4.815, -10.448], [-1.261, 3.776, -8.943], [-1.16, 1.247, -8.906], [-1.363, 6.31, -8.905], [-3.786, 6.294, -8.846], [1.622, 3.767, -8.832], [-1.626, 8.82, -8.835], [-1.268, 5.032, -8.066], [-1.263, 2.524, -8.063], [1.302, 5.047, -8.028], [-1.312, 7.544, -8.025], [-3.831, 5.043, -8.01], [-3.73, 7.545, -8.008], [0.001, 5.033, -7.148], [-2.531, 2.522, -7.141], [-2.543, 5.007, -7.124], [0.013, 2.539, -7.131], [-0.002, 0.026, -7.066], [-2.524, 7.521, -7.065], [-0.008, 6.291, -6.249], [-2.52, 3.764, -6.232], [-0.009, 3.788, -6.247], [-0.002, 1.276, -6.218], [-2.529, 6.275, -6.215], [-2.521, 8.806, -6.203], [-1.26, 3.775, -5.34], [-1.265, 6.285, -5.342], [-1.266, 1.264, -5.343], [-3.778, 3.774, -5.329], [1.246, 3.777, -5.341], [-3.784, 6.296, -5.326], [-1.258, 7.549, -4.444], [-1.259, 2.516, -4.453], [1.256, 5.033, -4.449], [-3.773, 7.556, -4.442], [-1.254, 5.034, -4.452], [-3.781, 5.037, -4.443], [0.0, 0.0, -3.561], [0.0, 2.518, -3.561], [0.0, 5.036, -3.561], [0.0, 7.553, -3.561], [-2.518, 5.036, -3.561], [-2.518, 7.553, -3.561], [0.0, 1.259, -2.67], [0.0, 3.777, -2.67], [0.0, 6.294, -2.67], [-2.518, 3.777, -2.67], [-2.518, 6.294, -2.67], [-2.518, 8.812, -2.67], [-1.259, 8.812, -1.78], [-3.777, 6.294, -1.78], [1.259, 3.777, -1.78], [-1.259, 1.259, -1.78], [-1.259, 3.777, -1.78], [-1.259, 6.294, -1.78], [-3.777, 5.036, -0.89], [-3.777, 7.553, -0.89], [1.259, 5.036, -0.89], [-1.259, 2.518, -0.89], [-1.259, 5.036, -0.89], [-1.259, 7.553, -0.89], [0.0, 7.553, 0.0], [-2.518, 5.036, 0.0], [-2.518, 7.553, 0.0], [0.0, 0.0, 0.0], [0.0, 2.518, 0.0], [0.0, 5.036, 0.0], [-2.518, 3.777, 0.89], [-2.518, 6.294, 0.89], [-2.518, 8.812, 0.89], [0.0, 1.259, 0.89], [0.0, 3.777, 0.89], [0.0, 6.294, 0.89], [-1.259, 1.259, 1.78], [-1.259, 3.777, 1.78], [-1.259, 6.294, 1.78], [-1.259, 8.812, 1.78], [-3.777, 6.294, 1.78], [1.259, 3.777, 1.78], [-1.259, 2.518, 2.67], [-1.259, 5.036, 2.67], [-1.259, 7.553, 2.67], [-3.777, 5.036, 2.67], [-3.777, 7.553, 2.67], [1.259, 5.036, 2.67], [0.0, 0.0, 3.561], [0.0, 2.518, 3.561], [0.0, 5.036, 3.561], [-2.518, 2.518, 3.561], [-2.518, 5.036, 3.561], [-2.518, 7.553, 3.561], [-2.52, 3.776, 4.438], [-2.518, 6.297, 4.446], [0.001, 6.293, 4.45], [-0.002, 3.767, 4.453], [-2.52, 8.821, 4.454], [0.001, 1.259, 4.456], [-1.264, 3.757, 5.328], [-1.262, 6.297, 5.325], [-3.774, 3.802, 5.328], [-3.774, 6.301, 5.353], [-1.257, 1.257, 5.353], [1.255, 3.776, 5.363], [-1.26, 5.004, 6.178], [-1.254, 7.591, 6.178], [-1.274, 2.497, 6.243], [-3.762, 5.062, 6.244], [1.245, 5.042, 6.251], [-3.76, 7.548, 6.256], [-0.049, 7.567, 7.123], [-2.47, 5.024, 7.12], [-0.049, 5.022, 7.141], [-2.463, 7.566, 7.141], [-5.04, 5.042, 7.174], [0.003, 2.512, 7.173], [-0.366, 6.304, 7.945], [-2.15, 6.282, 7.944], [-2.519, 3.777, 7.962], [-0.096, 3.786, 8.018], [-2.42, 8.802, 8.02], [0.001, 1.26, 8.056], [-3.711, 7.329, 9.566], [1.214, 5.249, 9.572], [-1.278, 3.246, 9.763], [-3.735, 4.293, 9.768], [-1.249, 6.291, 9.992], [0.013, 1.254, 12.057], [-2.521, 8.3, 12.112], [0.025, 4.276, 12.109], [-2.527, 5.262, 12.253], [0.03, 7.313, 12.252], [-3.754, 7.3, 14.505], [-3.767, 4.278, 14.55], [-1.242, 6.29, 14.572], [-1.227, 3.264, 14.534], [1.284, 5.277, 14.496], [0.048, 1.255, 16.905], [-2.482, 8.304, 16.951], [-2.486, 5.291, 16.962], [0.026, 7.304, 16.927], [0.04, 4.279, 16.887]]}, "structure_relaxed_in_r2scan": {"lattice_angstrom": [[2.518, 5.035, 0.0], [-5.035, 5.035, 0.0], [-2.483, 0.516, 32.251]], "species": ["Nb", "Nb", "Nb", "Nb", "Nb", "Nb", "Nb", "Nb", "Nb", "Nb", "C", "C", "C", "C", "C", "C", "C", "C", "C", "C", "C", "C", "C", "C", "C", "C", "C", "C", "C", "C", "C", "C", "C", "C", "C", "C", "C", "C", "C", "C", "C", "C", "C", "C", "C", "C", "C", "C", "C", "C", "C", "C", "C", "C", "C", "C", "C", "C", "C", "C", "C", "C", "C", "C", "C", "C", "C", "C", "C", "C", "C", "C", "C", "C", "C", "C", "C", "C", "C", "C", "C", "C", "C", "C", "C", "C", "C", "C", "C", "C", "C", "C", "C", "C", "C", "C", "C", "C", "C", "C", "C", "C", "C", "C", "C", "C", "C", "C", "C", "C", "C", "C", "C", "C", "C", "C", "C", "C", "C", "C", "C", "C", "C", "C", "C", "C", "C", "C", "C", "C", "Nb", "Nb", "Nb", "Nb", "Nb", "Nb", "Nb", "Nb", "Nb", "Nb", "Nb", "Nb", "Nb", "Nb", "Nb", "Nb", "Nb", "Nb", "Nb", "Nb"], "cartesian_positions_angstrom": [[-3.762, 4.802, -13.117], [1.243, 2.738, -13.12], [-1.257, 6.825, -12.998], [1.256, 5.778, -12.992], [-1.26, 3.79, -12.992], [-2.522, 8.82, -10.912], [-2.551, 5.78, -10.682], [0.029, 1.793, -10.674], [-2.571, 2.776, -10.488], [0.053, 4.807, -10.474], [-1.257, 3.778, -8.971], [-1.185, 1.25, -8.916], [-1.331, 6.306, -8.915], [-3.771, 6.3, -8.845], [1.63, 3.775, -8.844], [-1.622, 8.822, -8.845], [-1.264, 5.029, -8.072], [-1.25, 2.528, -8.074], [1.309, 5.05, -8.032], [-1.303, 7.546, -8.033], [-3.823, 5.048, -8.015], [-3.725, 7.551, -8.012], [0.012, 5.031, -7.153], [-2.524, 2.526, -7.152], [-2.534, 5.014, -7.136], [0.018, 2.543, -7.137], [0.002, 0.036, -7.072], [-2.514, 7.518, -7.071], [0.003, 6.296, -6.26], [-2.523, 3.77, -6.247], [0.011, 3.788, -6.248], [0.006, 1.284, -6.225], [-2.524, 6.272, -6.22], [-2.517, 8.812, -6.216], [-1.256, 3.775, -5.356], [-1.254, 6.283, -5.349], [-1.258, 1.273, -5.348], [-3.778, 3.77, -5.335], [1.263, 3.783, -5.332], [-3.779, 6.293, -5.325], [-1.257, 7.545, -4.453], [-1.262, 2.522, -4.455], [1.256, 5.046, -4.453], [-3.775, 7.555, -4.447], [-1.256, 5.032, -4.458], [-3.777, 5.03, -4.447], [0.0, 0.0, -3.561], [0.0, 2.518, -3.561], [0.0, 5.036, -3.561], [0.0, 7.553, -3.561], [-2.518, 5.036, -3.561], [-2.518, 7.553, -3.561], [0.0, 1.259, -2.67], [0.0, 3.777, -2.67], [0.0, 6.294, -2.67], [-2.518, 3.777, -2.67], [-2.518, 6.294, -2.67], [-2.518, 8.812, -2.67], [-1.259, 8.812, -1.78], [-3.777, 6.294, -1.78], [1.259, 3.777, -1.78], [-1.259, 1.259, -1.78], [-1.259, 3.777, -1.78], [-1.259, 6.294, -1.78], [-3.777, 5.036, -0.89], [-3.777, 7.553, -0.89], [1.259, 5.036, -0.89], [-1.259, 2.518, -0.89], [-1.259, 5.036, -0.89], [-1.259, 7.553, -0.89], [0.0, 7.553, 0.0], [-2.518, 5.036, 0.0], [-2.518, 7.553, 0.0], [0.0, 0.0, 0.0], [0.0, 2.518, 0.0], [0.0, 5.036, 0.0], [-2.518, 3.777, 0.89], [-2.518, 6.294, 0.89], [-2.518, 8.812, 0.89], [0.0, 1.259, 0.89], [0.0, 3.777, 0.89], [0.0, 6.294, 0.89], [-1.259, 1.259, 1.78], [-1.259, 3.777, 1.78], [-1.259, 6.294, 1.78], [-1.259, 8.812, 1.78], [-3.777, 6.294, 1.78], [1.259, 3.777, 1.78], [-1.259, 2.518, 2.67], [-1.259, 5.036, 2.67], [-1.259, 7.553, 2.67], [-3.777, 5.036, 2.67], [-3.777, 7.553, 2.67], [1.259, 5.036, 2.67], [0.0, 0.0, 3.561], [0.0, 2.518, 3.561], [0.0, 5.036, 3.561], [-2.518, 2.518, 3.561], [-2.518, 5.036, 3.561], [-2.518, 7.553, 3.561], [-2.519, 3.776, 4.44], [-2.519, 6.296, 4.447], [0.006, 6.292, 4.449], [-0.001, 3.768, 4.454], [-2.52, 8.821, 4.454], [0.003, 1.258, 4.457], [-1.263, 3.75, 5.333], [-1.259, 6.29, 5.322], [-3.775, 3.803, 5.332], [-3.774, 6.3, 5.356], [-1.255, 1.257, 5.357], [1.257, 3.778, 5.365], [-1.26, 4.998, 6.181], [-1.253, 7.587, 6.175], [-1.276, 2.497, 6.253], [-3.766, 5.059, 6.25], [1.248, 5.045, 6.256], [-3.764, 7.546, 6.258], [-0.05, 7.564, 7.128], [-2.472, 5.032, 7.122], [-0.046, 5.025, 7.139], [-2.466, 7.563, 7.137], [-5.035, 5.042, 7.184], [-0.003, 2.511, 7.181], [-0.363, 6.299, 7.953], [-2.15, 6.289, 7.954], [-2.518, 3.781, 7.955], [-0.07, 3.789, 8.022], [-2.44, 8.8, 8.024], [0.002, 1.261, 8.078], [-3.716, 7.294, 9.596], [1.213, 5.263, 9.583], [-1.279, 3.24, 9.781], [-3.735, 4.288, 9.792], [-1.247, 6.286, 10.02], [0.013, 1.243, 12.102], [-2.509, 8.279, 12.108], [0.014, 4.29, 12.101], [-2.521, 5.266, 12.227], [0.027, 7.329, 12.227], [-3.762, 7.315, 14.484], [-3.768, 4.305, 14.522], [-1.234, 6.299, 14.538], [-1.228, 3.256, 14.495], [1.28, 5.267, 14.464], [0.038, 1.243, 16.839], [-2.486, 8.304, 16.876], [-2.492, 5.316, 16.896], [0.016, 7.328, 16.864], [0.022, 4.284, 16.822]]}}, {"contact_face": "(100)", "contact_strains_percent": [-3.6, -3.6], "area_angstrom2": 50.7, "formula": "C160Nb40", "electron_barrier_eV": 3.91, "hole_barrier_eV": 1.39, "interface_energy_J_per_m2": 3.35, "k_mesh": [4, 4, 1], "largest_force_eV_per_angstrom": 0.173, "relaxation_settled": true, "thickest_mixed_layer_angstrom": 0.0, "contact_atoms": 40, "contact_atoms_over_3.6_angstrom_from_the_semiconductors": 22, "structure_from_the_learned_potential": {"lattice_angstrom": [[5.035, 5.035, 0.0], [-5.035, 5.035, 0.0], [0.736, 4.117, 32.039]], "species": ["Nb", "Nb", "Nb", "Nb", "Nb", "Nb", "Nb", "Nb", "Nb", "Nb", "C", "C", "C", "C", "C", "C", "C", "C", "C", "C", "C", "C", "C", "C", "C", "C", "C", "C", "C", "C", "C", "C", "C", "C", "C", "C", "C", "C", "C", "C", "C", "C", "C", "C", "C", "C", "C", "C", "C", "C", "C", "C", "C", "C", "C", "C", "C", "C", "C", "C", "C", "C", "C", "C", "C", "C", "C", "C", "C", "C", "C", "C", "C", "C", "C", "C", "C", "C", "C", "C", "C", "C", "C", "C", "C", "C", "C", "C", "C", "C", "C", "C", "C", "C", "C", "C", "C", "C", "C", "C", "C", "C", "C", "C", "C", "C", "C", "C", "C", "C", "C", "C", "C", "C", "C", "C", "C", "C", "C", "C", "C", "C", "C", "C", "C", "C", "C", "C", "C", "C", "C", "C", "C", "C", "C", "C", "C", "C", "C", "C", "C", "C", "C", "C", "C", "C", "C", "C", "C", "C", "C", "C", "C", "C", "C", "C", "C", "C", "C", "C", "C", "C", "C", "C", "C", "C", "C", "C", "C", "C", "Nb", "Nb", "Nb", "Nb", "Nb", "Nb", "Nb", "Nb", "Nb", "Nb", "Nb", "Nb", "Nb", "Nb", "Nb", "Nb", "Nb", "Nb", "Nb", "Nb", "Nb", "Nb", "Nb", "Nb", "Nb", "Nb", "Nb", "Nb", "Nb", "Nb"], "cartesian_positions_angstrom": [[0.259, 2.114, -11.619], [1.245, 5.117, -11.573], [-2.862, 3.142, -11.556], [-1.722, 6.103, -11.559], [-0.814, 9.159, -11.538], [-3.816, 5.264, -9.857], [-0.722, 3.999, -9.781], [3.22, 6.252, -9.753], [0.126, 7.231, -9.527], [2.311, 2.969, -9.478], [1.254, 5.15, -9.426], [4.113, 4.269, -9.294], [-1.643, 5.928, -9.23], [-1.258, 2.551, -8.06], [1.266, 5.004, -8.031], [3.852, 4.967, -8.025], [-1.328, 5.109, -8.005], [1.208, 2.459, -7.906], [1.286, 8.03, -7.854], [-3.747, 4.601, -7.852], [2.54, 5.02, -7.179], [-0.01, 5.054, -7.172], [-0.049, 2.492, -7.164], [-2.462, 2.585, -7.154], [2.411, 2.512, -7.103], [0.01, 10.018, -7.094], [0.106, 7.608, -7.084], [-2.511, 4.98, -7.076], [2.526, 6.309, -6.275], [0.028, 6.325, -6.274], [-2.515, 6.286, -6.246], [2.516, 3.767, -6.241], [-0.014, 3.78, -6.242], [0.001, 1.232, -6.231], [-0.062, 8.801, -6.181], [-2.464, 3.778, -6.16], [3.776, 6.284, -5.352], [-1.243, 6.299, -5.364], [1.278, 6.298, -5.356], [1.248, 3.786, -5.354], [-3.779, 6.292, -5.336], [3.755, 3.771, -5.319], [1.261, 8.816, -5.31], [-1.24, 3.775, -5.311], [1.254, 2.521, -4.456], [-1.248, 2.511, -4.445], [-1.269, 7.546, -4.452], [1.258, 5.038, -4.459], [1.266, 7.556, -4.449], [3.764, 5.034, -4.443], [-3.777, 5.038, -4.436], [-1.248, 5.042, -4.447], [0.0, 0.0, -3.561], [0.0, 2.518, -3.561], [-2.518, 2.518, -3.561], [-2.518, 5.036, -3.561], [2.518, 2.518, -3.561], [2.518, 5.036, -3.561], [0.0, 5.036, -3.561], [0.0, 7.553, -3.561], [0.0, 1.259, -2.67], [0.0, 3.777, -2.67], [-2.518, 3.777, -2.67], [-2.518, 6.294, -2.67], [2.518, 3.777, -2.67], [2.518, 6.294, -2.67], [0.0, 6.294, -2.67], [0.0, 8.812, -2.67], [-3.777, 3.777, -1.78], [1.259, 1.259, -1.78], [-1.259, 1.259, -1.78], [-1.259, 3.777, -1.78], [-1.259, 6.294, -1.78], [3.777, 3.777, -1.78], [1.259, 3.777, -1.78], [1.259, 6.294, -1.78], [-3.777, 5.036, -0.89], [1.259, 2.518, -0.89], [-1.259, 2.518, -0.89], [-1.259, 5.036, -0.89], [-1.259, 7.553, -0.89], [3.777, 5.036, -0.89], [1.259, 5.036, -0.89], [1.259, 7.553, -0.89], [-2.518, 2.518, 0.0], [-2.518, 5.036, 0.0], [0.0, 0.0, 0.0], [0.0, 2.518, 0.0], [0.0, 5.036, 0.0], [0.0, 7.553, 0.0], [2.518, 2.518, 0.0], [2.518, 5.036, 0.0], [-2.518, 3.777, 0.89], [-2.518, 6.294, 0.89], [0.0, 1.259, 0.89], [0.0, 3.777, 0.89], [0.0, 6.294, 0.89], [0.0, 8.812, 0.89], [2.518, 3.777, 0.89], [2.518, 6.294, 0.89], [-1.259, 1.259, 1.78], [-1.259, 3.777, 1.78], [-3.777, 3.777, 1.78], [1.259, 1.259, 1.78], [1.259, 3.777, 1.78], [1.259, 6.294, 1.78], [-1.259, 6.294, 1.78], [3.777, 3.777, 1.78], [-1.259, 2.518, 2.67], [-1.259, 5.036, 2.67], [-3.777, 5.036, 2.67], [1.259, 2.518, 2.67], [1.259, 5.036, 2.67], [1.259, 7.553, 2.67], [-1.259, 7.553, 2.67], [3.777, 5.036, 2.67], [0.0, 0.0, 3.561], [0.0, 2.518, 3.561], [-2.518, 2.518, 3.561], [-2.518, 5.036, 3.561], [2.518, 2.518, 3.561], [2.518, 5.036, 3.561], [0.0, 5.036, 3.561], [0.0, 7.553, 3.561], [-0.006, 6.295, 4.441], [2.528, 6.29, 4.445], [-2.515, 6.293, 4.445], [-2.519, 3.772, 4.446], [2.525, 3.777, 4.453], [-0.007, 8.821, 4.455], [-0.008, 1.259, 4.458], [0.003, 3.776, 4.454], [1.268, 6.298, 5.285], [1.256, 1.255, 5.311], [1.249, 8.81, 5.321], [1.281, 3.78, 5.337], [-1.268, 6.294, 5.359], [-1.258, 3.767, 5.342], [3.774, 6.296, 5.392], [3.769, 3.79, 5.382], [1.252, 7.521, 6.156], [1.283, 5.085, 6.173], [-3.788, 5.065, 6.19], [1.275, 2.475, 6.201], [-1.262, 5.0, 6.227], [-1.259, 7.591, 6.277], [-1.257, 2.529, 6.275], [3.777, 5.03, 6.333], [0.06, 5.011, 7.048], [0.063, 7.522, 7.095], [-2.566, 5.03, 7.086], [2.449, 7.582, 7.115], [0.044, 2.501, 7.148], [2.479, 2.527, 7.168], [-4.994, 5.025, 7.207], [2.457, 5.102, 7.217], [0.384, 3.784, 7.859], [0.018, 6.241, 7.872], [-2.894, 3.796, 7.872], [0.392, 8.725, 8.018], [-2.486, 6.286, 8.016], [1.994, 3.859, 8.038], [2.427, 6.439, 8.089], [0.15, 1.232, 8.118], [-1.146, 6.058, 8.718], [-3.694, 6.19, 9.027], [2.832, 6.978, 9.429], [-0.077, 8.4, 9.471], [2.064, 4.145, 9.558], [-1.136, 5.09, 9.775], [-0.108, 3.065, 9.841], [0.878, 6.148, 9.937], [-3.058, 4.013, 9.974], [4.003, 5.226, 10.021], [-2.033, 7.319, 10.196], [-2.084, 2.1, 11.823], [0.95, 1.128, 11.827], [1.892, 4.18, 11.86], [-0.016, 8.186, 11.875], [-1.065, 5.13, 11.962], [3.979, 5.178, 13.506], [-2.085, 7.199, 13.536], [-3.095, 4.142, 13.543], [0.957, 6.165, 13.573], [-0.063, 3.115, 13.569], [-2.072, 2.142, 15.296], [1.96, 4.161, 15.288], [0.945, 1.142, 15.295], [-0.057, 8.195, 15.291], [-1.069, 5.168, 15.301], [-3.073, 4.177, 17.034], [0.951, 6.184, 17.023], [-0.052, 3.166, 17.033], [3.979, 5.175, 17.022], [-2.07, 7.203, 17.022], [0.944, 1.172, 18.741], [-0.044, 8.197, 18.78], [-1.071, 5.209, 18.783], [-2.036, 2.167, 18.722], [1.967, 4.193, 18.796]]}, "structure_relaxed_in_r2scan": {"lattice_angstrom": [[5.035, 5.035, 0.0], [-5.035, 5.035, 0.0], [0.733, 4.076, 31.937]], "species": ["Nb", "Nb", "Nb", "Nb", "Nb", "Nb", "Nb", "Nb", "Nb", "Nb", "C", "C", "C", "C", "C", "C", "C", "C", "C", "C", "C", "C", "C", "C", "C", "C", "C", "C", "C", "C", "C", "C", "C", "C", "C", "C", "C", "C", "C", "C", "C", "C", "C", "C", "C", "C", "C", "C", "C", "C", "C", "C", "C", "C", "C", "C", "C", "C", "C", "C", "C", "C", "C", "C", "C", "C", "C", "C", "C", "C", "C", "C", "C", "C", "C", "C", "C", "C", "C", "C", "C", "C", "C", "C", "C", "C", "C", "C", "C", "C", "C", "C", "C", "C", "C", "C", "C", "C", "C", "C", "C", "C", "C", "C", "C", "C", "C", "C", "C", "C", "C", "C", "C", "C", "C", "C", "C", "C", "C", "C", "C", "C", "C", "C", "C", "C", "C", "C", "C", "C", "C", "C", "C", "C", "C", "C", "C", "C", "C", "C", "C", "C", "C", "C", "C", "C", "C", "C", "C", "C", "C", "C", "C", "C", "C", "C", "C", "C", "C", "C", "C", "C", "C", "C", "C", "C", "C", "C", "C", "C", "Nb", "Nb", "Nb", "Nb", "Nb", "Nb", "Nb", "Nb", "Nb", "Nb", "Nb", "Nb", "Nb", "Nb", "Nb", "Nb", "Nb", "Nb", "Nb", "Nb", "Nb", "Nb", "Nb", "Nb", "Nb", "Nb", "Nb", "Nb", "Nb", "Nb"], "cartesian_positions_angstrom": [[0.232, 2.162, -11.655], [1.247, 5.2, -11.642], [-2.831, 3.184, -11.646], [-1.743, 6.162, -11.535], [-0.797, 9.225, -11.551], [-3.801, 5.338, -9.873], [-0.747, 4.067, -9.843], [3.179, 6.282, -9.73], [0.139, 7.274, -9.655], [2.253, 3.12, -9.557], [1.242, 5.223, -9.438], [4.093, 4.312, -9.301], [-1.602, 5.987, -9.205], [-1.256, 2.558, -8.07], [1.258, 4.971, -8.039], [3.852, 4.983, -8.021], [-1.34, 5.126, -8.015], [1.251, 2.491, -7.929], [1.241, 8.022, -7.877], [-3.768, 4.597, -7.865], [2.534, 5.003, -7.186], [-0.018, 5.06, -7.188], [-0.028, 2.516, -7.176], [-2.486, 2.569, -7.168], [2.424, 2.51, -7.068], [0.003, 10.026, -7.104], [0.095, 7.617, -7.04], [-2.514, 4.978, -7.097], [2.518, 6.303, -6.282], [0.015, 6.326, -6.268], [-2.517, 6.283, -6.251], [2.521, 3.764, -6.233], [-0.016, 3.787, -6.248], [0.005, 1.243, -6.246], [-0.062, 8.81, -6.174], [-2.468, 3.774, -6.176], [3.775, 6.287, -5.362], [-1.254, 6.292, -5.36], [1.27, 6.298, -5.36], [1.248, 3.789, -5.353], [-3.782, 6.3, -5.346], [3.75, 3.772, -5.313], [1.266, 8.814, -5.315], [-1.238, 3.771, -5.321], [1.253, 2.522, -4.459], [-1.251, 2.511, -4.45], [-1.266, 7.545, -4.449], [1.26, 5.042, -4.46], [1.263, 7.556, -4.45], [3.764, 5.033, -4.447], [-3.776, 5.041, -4.447], [-1.248, 5.039, -4.451], [0.0, 0.0, -3.561], [0.0, 2.518, -3.561], [-2.518, 2.518, -3.561], [-2.518, 5.036, -3.561], [2.518, 2.518, -3.561], [2.518, 5.036, -3.561], [0.0, 5.036, -3.561], [0.0, 7.553, -3.561], [0.0, 1.259, -2.67], [0.0, 3.777, -2.67], [-2.518, 3.777, -2.67], [-2.518, 6.294, -2.67], [2.518, 3.777, -2.67], [2.518, 6.294, -2.67], [0.0, 6.294, -2.67], [0.0, 8.812, -2.67], [-3.777, 3.777, -1.78], [1.259, 1.259, -1.78], [-1.259, 1.259, -1.78], [-1.259, 3.777, -1.78], [-1.259, 6.294, -1.78], [3.777, 3.777, -1.78], [1.259, 3.777, -1.78], [1.259, 6.294, -1.78], [-3.777, 5.036, -0.89], [1.259, 2.518, -0.89], [-1.259, 2.518, -0.89], [-1.259, 5.036, -0.89], [-1.259, 7.553, -0.89], [3.777, 5.036, -0.89], [1.259, 5.036, -0.89], [1.259, 7.553, -0.89], [-2.518, 2.518, 0.0], [-2.518, 5.036, 0.0], [0.0, 0.0, 0.0], [0.0, 2.518, 0.0], [0.0, 5.036, 0.0], [0.0, 7.553, 0.0], [2.518, 2.518, 0.0], [2.518, 5.036, 0.0], [-2.518, 3.777, 0.89], [-2.518, 6.294, 0.89], [0.0, 1.259, 0.89], [0.0, 3.777, 0.89], [0.0, 6.294, 0.89], [0.0, 8.812, 0.89], [2.518, 3.777, 0.89], [2.518, 6.294, 0.89], [-1.259, 1.259, 1.78], [-1.259, 3.777, 1.78], [-3.777, 3.777, 1.78], [1.259, 1.259, 1.78], [1.259, 3.777, 1.78], [1.259, 6.294, 1.78], [-1.259, 6.294, 1.78], [3.777, 3.777, 1.78], [-1.259, 2.518, 2.67], [-1.259, 5.036, 2.67], [-3.777, 5.036, 2.67], [1.259, 2.518, 2.67], [1.259, 5.036, 2.67], [1.259, 7.553, 2.67], [-1.259, 7.553, 2.67], [3.777, 5.036, 2.67], [0.0, 0.0, 3.561], [0.0, 2.518, 3.561], [-2.518, 2.518, 3.561], [-2.518, 5.036, 3.561], [2.518, 2.518, 3.561], [2.518, 5.036, 3.561], [0.0, 5.036, 3.561], [0.0, 7.553, 3.561], [-0.004, 6.296, 4.442], [2.529, 6.293, 4.447], [-2.516, 6.294, 4.449], [-2.516, 3.774, 4.448], [2.522, 3.777, 4.459], [-0.007, 8.82, 4.456], [-0.008, 1.26, 4.457], [0.003, 3.775, 4.453], [1.266, 6.295, 5.288], [1.253, 1.254, 5.319], [1.249, 8.815, 5.321], [1.273, 3.773, 5.333], [-1.264, 6.294, 5.359], [-1.257, 3.764, 5.351], [3.778, 6.289, 5.392], [3.772, 3.786, 5.379], [1.255, 7.527, 6.148], [1.275, 5.076, 6.17], [-3.796, 5.062, 6.202], [1.273, 2.477, 6.209], [-1.262, 5.005, 6.231], [-1.258, 7.585, 6.281], [-1.256, 2.522, 6.282], [3.768, 5.025, 6.333], [0.061, 5.002, 7.056], [0.064, 7.512, 7.093], [-2.563, 5.025, 7.085], [2.449, 7.586, 7.099], [0.047, 2.49, 7.157], [2.482, 2.535, 7.174], [-5.012, 5.012, 7.215], [2.456, 5.094, 7.205], [0.402, 3.777, 7.867], [0.041, 6.238, 7.885], [-2.897, 3.798, 7.858], [0.398, 8.714, 8.005], [-2.497, 6.282, 8.015], [1.989, 3.847, 8.011], [2.404, 6.442, 8.062], [0.136, 1.21, 8.15], [-1.144, 6.044, 8.693], [-3.695, 6.175, 9.022], [2.816, 6.932, 9.398], [-0.077, 8.351, 9.474], [2.054, 4.082, 9.558], [-1.11, 5.059, 9.735], [-0.113, 3.028, 9.836], [0.912, 6.113, 10.01], [-3.088, 3.995, 9.94], [3.954, 5.143, 10.036], [-2.028, 7.269, 10.183], [-2.068, 2.066, 11.786], [0.974, 1.104, 11.806], [1.88, 4.122, 11.871], [-0.028, 8.174, 11.886], [-1.076, 5.074, 11.949], [3.996, 5.133, 13.492], [-2.078, 7.146, 13.537], [-3.085, 4.105, 13.536], [0.949, 6.111, 13.552], [-0.07, 3.069, 13.564], [-2.07, 2.084, 15.205], [1.961, 4.115, 15.239], [0.95, 1.108, 15.234], [-0.042, 8.14, 15.226], [-1.082, 5.112, 15.254], [-3.07, 4.149, 16.966], [0.966, 6.142, 16.946], [-0.063, 3.138, 16.964], [3.979, 5.142, 16.947], [-2.06, 7.172, 16.935], [0.936, 1.179, 18.629], [-0.035, 8.192, 18.64], [-1.06, 5.198, 18.632], [-2.041, 2.161, 18.646], [1.978, 4.196, 18.65]]}}], "run_times": ["structure search with the learned potential PET-MAD, 6 runs (150 to 246 atoms): 897 to 1,908 s each on 16 vCPUs (AMD EPYC, Intel Xeon).", "r²SCAN relaxation in our DFT code, 4 runs (150 to 246 atoms): 207 to 697 s each on 16 vCPUs (AMD EPYC).", "r²SCAN single point in our DFT code (180 atoms): 217 s on 16 vCPUs (AMD EPYC).", "r²SCAN single point in our DFT code, 3 runs (150 to 246 atoms): 127 to 155 s each on 16 vCPUs (AMD EPYC, Intel Xeon)."]}